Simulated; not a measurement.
{"formula": "YCrO4F", "space_group": "C2/m", "property": "quasiparticle band gap", "method": {"name": "G₀W₀ from r²SCAN with the DFT code's correction for the incomplete basis, without phonons or spin–orbit coupling, but for the values that name the coupling", "program": "The DFT code, with the basis correction from", "known_error": "In our tests on 28 compounds of Ti, V or Cr, G₀W₀ from r²SCAN with the basis correction and the self-energy's diagonal alone missed 9 measured band gaps by 0.3 eV on average (by 6% in the median) and by 0.9 at worst, and was too wide in 7 and too narrow in 2. It lay from 0.27 eV below to 2.61 eV above the 19 measured optical gaps, which excitons can lower, and differed from them by 32% in the median. Spin–orbit coupling was included in 24 of those tests."}, "notes": ["For the gap with spin–orbit coupling, each band edge is moved as the coupling moves it in r²SCAN.", "Excitons absorb light below this gap: by some tens of meV in a covalent semiconductor, by up to several tenths of an eV in an oxide, and by 1 to 4 eV where molecular ions or separate groups, such as NO₂⁻ or VO₄³⁻, hold them.", "Coordinates of k are in the reciprocal axes of the conventional cell."], "structure": {"cell": {"a": 9.204, "b": 7.156, "c": 6.625, "beta": 106.63}, "sites": [["Y", "4i", 0.2046, 0, 0.1053], ["Cr", "4i", 0.3499, 0, 0.7225], ["O", "4i", 0.2594, 0, 0.476], ["O", "4i", 0.4697, 0, 0.2462], ["O", "8j", 0.1983, 0.3185, 0.153], ["F", "4i", 0.0143, 0, 0.8197]], "relaxed_in": "r²SCAN", "starting_structure": "a calculated one from the Alexandria database"}, "values": {"band_gap_eV": 4.55, "gap_type": "indirect", "valence_top_at": "Γ", "conduction_bottom_at": "zone-boundary point k = (0, 0, 0.5)", "least_direct_gap_eV": 4.73, "least_direct_gap_at": "near k = (0, 0, 0.33)", "numerical_error_eV": 0.25, "quasiparticle_weight_at_valence_top": 0.73, "quasiparticle_weight_at_conduction_bottom": 0.75, "gap_between_the_same_states_in_r²SCAN_eV": 2.66, "gap_between_the_same_states_with_bare_exchange_eV": 13.7, "band_gap_with_spin_orbit_eV": 4.55, "least_direct_gap_with_spin_orbit_eV": 4.73}, "ground_state": {"method": "r²SCAN", "program": "dft", "energy_above_hull_meV_per_atom": 4, "band_gap_eV": 2.66, "magnetic_order": "none"}, "notes_on_the_results": {"notes": ["On 32 k-points, with the screening and the empty bands cut off at 100 eV, G₀W₀'s gap is an unconverged 4.94 eV between the final edge states. Extrapolating the mesh, from 16 and 32 points, changes that by −0.01 eV. The DFT code's own correction for the incomplete basis, taken from two further runs on that finer mesh, one without it and one with it and with the program's own choice of bands and screening cutoff, changes it by −0.38 eV. The numerical error is about ±0.25 eV, mostly from the basis. The basis's share of that error isn't measured for this crystal, but is taken as 40% of the correction, and at least 0.25 eV.", "The compact d levels of Cr converge very slowly with the basis in GW, so where they form a band edge, the gap rests on the DFT code's correction for that basis, and may be off by a few tenths of an eV. Its accuracy isn't established for Cr, where the error may be larger.", "Spin–orbit coupling changes r²SCAN's gap by under 0.02 eV.", "As is usual, this G₀W₀ takes only the self-energy's diagonal, and linearises the quasiparticle equation. The weights Z are from the runs without the basis correction.", "The DFT code gives the quasiparticle levels and their correction for the basis, and our own scripts extrapolate them in k-points and interpolate them onto a denser mesh of k-points."]}, "run_times": {"this_property": ["G₀W₀@r²SCAN quasiparticle energies with their ground state (14 atoms, 16 k-points, 531 bands, 100 eV screening cutoff): 46 s on 4 vCPUs (Intel Xeon).", "G₀W₀@r²SCAN quasiparticle energies with their ground state (14 atoms, 32 k-points, 531 bands, 100 eV screening cutoff): 51 s on 16 vCPUs (Intel Xeon).", "r²SCAN single point with band energies (14 atoms, 48 k-points, bands at 13 k-points): 12 s on 4 vCPUs (Intel Xeon).", "G₀W₀@r²SCAN quasiparticle energies without the basis correction, with their ground state (14 atoms, 32 k-points, 531 bands, 100 eV screening cutoff): 48 s on 4 vCPUs (Intel Xeon).", "G₀W₀@r²SCAN quasiparticle energies with the basis correction, with their ground state (14 atoms, 32 k-points, 366 bands, 100 eV screening cutoff): 48 s on 4 vCPUs (Intel Xeon).", "r²SCAN+SOC single point with band energies (14 atoms, 48 k-points, with a search for the band edges over many further k-points): 14 s on 16 vCPUs (Intel Xeon).", "Together these used 28 vCPU-minutes."]}}